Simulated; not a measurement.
{"material": "GaN with Zn on 8.33% of the cation sites and Si on 8.33% of the cation sites, as a (0001) film at +2% biaxial strain", "wanted": "its permittivity, stiffness and piezoelectric constants", "series": ["GaN with 4 X on cation sites and 4 Si on cation sites, in a cell of 48 formula units, as a film at +2% strain: the element X changes", "GaN with 4 Zn on cation sites and 4 X on cation sites, in a cell of 48 formula units, as a film at +2% strain: the element X changes", "GaN with 4 Zn on cation sites and 4 Si on cation sites, in a cell of 48 formula units, as a film: the strain changes", "GaN with n Zn on cation sites and n Si on cation sites, in a cell of 48 formula units, as a film at +2% strain: the number n changes"], "method": "Plane-wave PAW DFT in our DFT code, at 0 K, in a neutral periodic cell of 48 formula units, Ga40Zn4Si4N48, with a smooth cutoff centred at 570 eV (510 in HSE06). Structures were searched with the learned potential PET-MAD, and relaxed on the forces of r²SCAN+rVV10. The cations are in one fixed quasi-random arrangement. The film is a bulk cell with no surfaces, whose plane is held at this strain from the same composition's stress-free wurtzite phase (positive is tensile). Its height is free. Values in r²SCAN, PBEsol and LDA are each relaxed again in that functional, on its own lattice. Gaps are between the last filled and the first empty level on four k-points that include Γ, after a search for lower electronic states, and HSE06's are on the r²SCAN+rVV10 structures. Optical permittivities and Born charges are by perturbation theory, on k-points that our DFT code refines. The ions' harmonic response, the stiffness and the Berry phases are by finite differences on a shifted 2×2×2 k-mesh.", "definitions": "Permittivities are relative and at fixed strain, stiffnesses are at fixed field, and piezoelectric constants are the proper ones. All are those of one domain, with no part from moving walls, hopping defects or a change of phase. Axis 3 is c, from a cation to the anion that it bonds along c, and the tensors are averaged about it. d33f = e33/C33 and e31f = e31 − e33·C13/C33 are a clamped film's, kt² = e33²/(e33² + ε₀·ε33·C33), and the sound speed is the longitudinal one at open circuit. Stiffnesses are the slopes of the stress in the strained state, and C13 is that of σ3. The effective polar frequency is that at which one vibration with all the Born charges' strength would give the ions' part of the permittivity. The shifts are means along axis 3, for a field or a strain along it, and linearity is tested only there. Coordinations are Hoppe's effective ones.", "known_errors": ["Mean errors of r²SCAN+rVV10 against measurements at room temperature, with marks that were set beforehand: undoped wurtzites' stiffness, 5% on 15 values (mark 10%); undoped wurtzites' piezoelectric constants, 17% on 6 values (mark 20%); undoped wurtzites' static permittivity, 8% on 5 values (mark 15%); d33 in wurtzite alloys other than AlScN, 57% on 4 values (mark 30%), which misses; their gain in d33, 37% on 6 changes with doping (mark 50%); wurtzites' optical permittivity, 12% on 11 values (mark 10%) and 37% on 5 changes with doping (mark 50%), which misses.", "For GaN alone, the sizes were off by these amounts: static permittivity +0 to +1% (2 values); stiffness −2 to +5% (5 values); optical permittivity +1% (1 value).", "Most alloys' measured values are films' or resonators', and laboratories differ by up to about half, so that error may not all be the method's. Strained films, GaN's piezoelectric constants and hosts other than AlN, GaN and ZnO weren't checked against measurements.", "Against denser k-meshes, in three alloys, the semilocal permittivities, stiffnesses and e33 moved by 0.2% at most, and the shears' e by under 2%.", "In 8 polar cells VASP, along our DFT code's patterns of shifts, differed on average by 12.6% in the ions' part of ε33, 1.2% in e33 and 0.3% in C33.", "In 12 nitride alloys, the standard deviation between two or three quasi-random arrangements was 0 to 8% in e33, 1 to 12% in d33f and 0 to 5% in ε33."], "phases": {"wurtzite": {"static_permittivity_33": {"r²SCAN+rVV10": 11.13, "r²SCAN": 11.21, "PBEsol": 11.88, "LDA": 11.37}, "static_permittivity_11": {"r²SCAN+rVV10": 10.53, "r²SCAN": 10.64, "PBEsol": 11.19, "LDA": 10.71}, "optical_permittivity_33": {"r²SCAN+rVV10": 5.57, "r²SCAN": 5.56, "PBEsol": 6.12, "LDA": 5.89}, "optical_permittivity_11": {"r²SCAN+rVV10": 5.52, "r²SCAN": 5.51, "PBEsol": 6.03, "LDA": 5.82}, "e33_C_per_m2": {"r²SCAN+rVV10": 1.0, "r²SCAN": 0.93, "PBEsol": 0.97, "LDA": 1.03}, "e31_C_per_m2": {"r²SCAN+rVV10": -0.24, "r²SCAN": -0.2, "PBEsol": -0.23, "LDA": -0.26}, "e15_C_per_m2": {"r²SCAN+rVV10": -0.19, "r²SCAN": -0.16, "PBEsol": -0.18, "LDA": -0.21}, "d33f_pm_per_V": {"r²SCAN+rVV10": 2.81, "r²SCAN": 2.64, "PBEsol": 2.89, "LDA": 2.87}, "e31f_C_per_m2": {"r²SCAN+rVV10": -0.49, "r²SCAN": -0.43, "PBEsol": -0.48, "LDA": -0.53}, "thickness_coupling_kt2_percent": {"r²SCAN+rVV10": 2.8, "r²SCAN": 2.4, "PBEsol": 2.6, "LDA": 2.9}, "C33_GPa": {"r²SCAN+rVV10": 354, "r²SCAN": 350, "PBEsol": 335, "LDA": 359}, "C11_GPa": {"r²SCAN+rVV10": 323, "r²SCAN": 319, "PBEsol": 305, "LDA": 326}, "C12_GPa": {"r²SCAN+rVV10": 105, "r²SCAN": 101, "PBEsol": 98, "LDA": 107}, "C13_GPa": {"r²SCAN+rVV10": 92, "r²SCAN": 89, "PBEsol": 87, "LDA": 94}, "C44_GPa": {"r²SCAN+rVV10": 98, "r²SCAN": 98, "PBEsol": 92, "LDA": 97}, "sound_speed_along_c_km_per_s": {"r²SCAN+rVV10": 7.95, "r²SCAN": 7.92, "PBEsol": 7.74, "LDA": 7.91}, "gap_eV": {"r²SCAN+rVV10": 1.9, "r²SCAN": 1.9, "PBEsol": 1.45, "LDA": 1.67, "HSE06": 2.81}, "lattice_constants_A": {"r²SCAN+rVV10": [3.225, 5.106], "r²SCAN": [3.233, 5.117], "PBEsol": [3.231, 5.116], "LDA": [3.201, 5.071]}, "what_explains_them_in_r²SCAN+rVV10": {"c_over_a": 1.583, "mean_u": 0.3814, "least_and_most_buckling_of_a_column_A": [0.55, 0.69], "volume_per_cation_site_A3": 23.0, "density_g_per_cm3": 5.768, "by_element": {"Ga": {"coordination": 3.9, "bond_A": 1.957, "bader_charge_e": 1.66, "born_charge_11_33_e": [2.68, 2.79], "shift_against_N_pm_per_MV_per_cm": 0.27, "shift_against_N_pm_per_percent_of_strain": 0.94}, "Zn": {"coordination": 4.0, "bond_A": 2.033, "bader_charge_e": 1.12, "born_charge_11_33_e": [1.92, 2.03], "shift_against_N_pm_per_MV_per_cm": 0.27, "shift_against_N_pm_per_percent_of_strain": 0.93}, "Si": {"coordination": 3.9, "bond_A": 1.797, "bader_charge_e": 3.12, "born_charge_11_33_e": [3.17, 3.27], "shift_against_N_pm_per_MV_per_cm": 0.15, "shift_against_N_pm_per_percent_of_strain": 0.69}, "N": {"coordination": 3.8, "bond_A": 1.941, "bader_charge_e": -1.74, "born_charge_11_33_e": [-2.66, -2.77]}}, "mean_stress_in_the_plane_GPa": 8.2, "effective_polar_frequency_11_33_per_cm": [517, 511], "ions'_part_of_the_permittivity_33": {"linear": 5.56, "between fields of ±1 MV/cm": 5.56}, "with_the_ions_clamped": {"e33_C_per_m2": -0.78, "C33_GPa": 440}, "ions'_part_of_e33_C_per_m2": {"linear": 1.78, "between strains of ±0.5%": 1.78}}}}, "changes": {"from": "GaN with Zn on 8.33% of the cation sites and Si on 8.33% of the cation sites, as a (0001) film at 0% biaxial strain", "the wurtzite phase's static permittivity along c": {"r²SCAN+rVV10": 0.25, "r²SCAN": 0.22, "PBEsol": 0.29, "LDA": 0.28, "methods_agree_on_the_sign": "yes"}, "the wurtzite phase's e33, in C/m²": {"r²SCAN+rVV10": 0.26, "r²SCAN": 0.26, "PBEsol": 0.26, "LDA": 0.25, "methods_agree_on_the_sign": "yes"}, "the wurtzite phase's d33 with its plane clamped, in pm/V": {"r²SCAN+rVV10": 0.93, "r²SCAN": 0.92, "PBEsol": 0.98, "LDA": 0.92, "methods_agree_on_the_sign": "yes"}, "the wurtzite phase's thickness coupling kt², in %": {"r²SCAN+rVV10": 1.4, "r²SCAN": 1.2, "PBEsol": 1.3, "LDA": 1.4, "methods_agree_on_the_sign": "yes"}, "the wurtzite phase's C33, in GPa": {"r²SCAN+rVV10": -41, "r²SCAN": -40, "PBEsol": -38, "LDA": -41, "methods_agree_on_the_sign": "yes"}}, "r²SCAN+rVV10_structure_of_the_wurtzite_phase": {"cell_A": [[9.676, 0.0, 0.0], [0.0, 11.173, 0.0], [0.0, 0.0, 10.211]], "fractional_positions": {"Ga": "0.9987 0.9984 0.9991; 0.1678 0.2497 0.9974; 0.0009 0.1682 0.2501; 0.1660 0.4157 0.2511; 0.0023 0.9991 0.5016; 0.1703 0.2484 0.5024; 0.9993 0.1674 0.7506; 0.1697 0.4177 0.7453; 0.9997 0.4987 0.9969; 0.1714 0.7486 0.9981; 0.9983 0.6637 0.2514; 0.1693 0.9170 0.2527; 0.0017 0.5018 0.5015; 0.1631 0.7513 0.5024; 0.0009 0.6679 0.7508; 0.1675 0.9162 0.7510; 0.3353 0.9980 0.9973; 0.5009 0.2521 0.9975; 0.3339 0.1665 0.2511; 0.4974 0.4176 0.2507; 0.4957 0.2488 0.5045; 0.3353 0.1639 0.7504; 0.3340 0.5026 0.9965; 0.4981 0.7469 0.9960; 0.5023 0.9214 0.2527; 0.5024 0.7511 0.4992; 0.4993 0.9148 0.7515; 0.8312 0.2524 0.9980; 0.6639 0.1690 0.2512; 0.6642 0.9997 0.5023; 0.8329 0.2479 0.5000; 0.6650 0.1675 0.7515; 0.8321 0.4176 0.7478; 0.6665 0.5003 0.9955; 0.8311 0.7506 0.9980; 0.8291 0.9198 0.2528; 0.6645 0.5010 0.4996; 0.8345 0.7522 0.5009; 0.6665 0.6667 0.7474; 0.8336 0.9171 0.7515", "Zn": "0.3331 0.9993 0.5035; 0.4989 0.4181 0.7480; 0.3346 0.6668 0.7456; 0.6667 0.0006 0.9979", "Si": "0.3356 0.6596 0.2529; 0.3318 0.4989 0.4999; 0.8345 0.4183 0.2525; 0.6679 0.6629 0.2535", "N": "0.9987 0.9991 0.1914; 0.1667 0.2523 0.1897; 0.0011 0.1688 0.4397; 0.1779 0.4243 0.4417; 0.0000 0.0020 0.6917; 0.1664 0.2499 0.6919; 0.9986 0.1678 0.9433; 0.1678 0.4178 0.9396; 0.9871 0.4927 0.1954; 0.1832 0.7384 0.1978; 0.9983 0.6652 0.4387; 0.1614 0.9117 0.4381; 0.9999 0.4998 0.6897; 0.1602 0.7524 0.6886; 0.0007 0.6656 0.9466; 0.1657 0.9150 0.9449; 0.3345 0.9985 0.1899; 0.4995 0.2546 0.1914; 0.3328 0.1726 0.4376; 0.4866 0.4258 0.4420; 0.3329 0.9982 0.6993; 0.4993 0.2454 0.6905; 0.3339 0.1669 0.9430; 0.4994 0.4201 0.9498; 0.3309 0.5104 0.1946; 0.5016 0.7266 0.2014; 0.3335 0.6517 0.4295; 0.5046 0.9116 0.4379; 0.3267 0.4984 0.6672; 0.5074 0.7509 0.6843; 0.3334 0.6651 0.9436; 0.4959 0.9099 0.9429; 0.6671 0.0033 0.1964; 0.8313 0.2680 0.1952; 0.6651 0.1697 0.4411; 0.8338 0.4172 0.4260; 0.6675 0.0004 0.6923; 0.8338 0.2519 0.6888; 0.6674 0.1744 0.9407; 0.8334 0.4191 0.9395; 0.6815 0.5059 0.2015; 0.8171 0.7424 0.1955; 0.6689 0.6649 0.4254; 0.8335 0.9174 0.4423; 0.6735 0.5034 0.6844; 0.8339 0.7496 0.6898; 0.6666 0.6655 0.9407; 0.8393 0.9122 0.9403"}}, "run_times": ["one phase's search with PET-MAD, and its r²SCAN+rVV10 relaxations in our DFT code, 2 runs (96 atoms): 94 to 130 s each on 8 vCPUs (AMD EPYC).", "one phase's r²SCAN+rVV10 relaxations in our DFT code as a clamped film, with starts and steps from PET-MAD (96 atoms): 113 s on 8 vCPUs (AMD EPYC).", "r²SCAN+rVV10 relaxations and responses to fields and strains, for 1 phase, in our DFT code (96 atoms): 114 s on one H100.", "the phases relaxed again in r²SCAN, in our DFT code, with steps from PET-MAD (96 atoms): 116 s on 8 vCPUs (AMD EPYC).", "r²SCAN relaxations and responses to fields and strains, for 1 phase, in our DFT code (96 atoms): 76 s on one H100.", "the phases relaxed again in PBEsol, in our DFT code, with steps from PET-MAD (96 atoms): 99 s on 8 vCPUs (Intel Xeon).", "PBEsol relaxations and responses to fields and strains, for 1 phase, in our DFT code (96 atoms): 69 s on one H100.", "the phases relaxed again in LDA, in our DFT code, with steps from PET-MAD (96 atoms): 63 s on 8 vCPUs (AMD EPYC).", "LDA relaxations and responses to fields and strains, for 1 phase, in our DFT code (96 atoms): 63 s on one H100.", "HSE06 single points in our DFT code, with a search for lower electronic states (96 atoms): 12 s on one H100."]}